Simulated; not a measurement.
{"formula": "TmCd2SbO6", "space_group": "R3", "property": "electric field gradients and quadrupole couplings", "method": {"name": "r²SCAN", "program": "our DFT code", "known_error": "In our tests on 74 crystals, 83 quadrupole couplings of various elements lay typically 10% from the measured ones, and within 25% four times in five, though small ones can be far off."}, "notes": ["The gradients are for atoms at rest. Vzz is the tensor's principal value of largest size. A coupling is the size of eQVzz/h, for the isotope's tabulated quadrupole moment Q (Stone, IAEA, INDC(NDS)-0833, 2021). A site's number counts its element's sites in the structure's order.", "Spin–orbit coupling is left out, which can move the gradients at and beside Sb. In our tests it moved some heavy elements' by next to nothing, and Bi's in Bi₂Se₃ by over half.", "Any hyperfine field from the 4f moments of Tm is left out.", "The remaining notes are on the crystal's structure and ground state.", "Tm is calculated as trivalent, with its 4f electrons held in the core, so their moment and levels are left out. Its PAW file is pslibrary's, regenerated with an added f projector that was set by agreement with VASP.", "Tm's empty 4f level may really lie below the conduction band, and narrow the gap.", "The gap in r²SCAN is usually too narrow, unless a real 4f level lies inside it.", "The ground state's values with spin–orbit coupling are our DFT code's without it, plus the changes that VASP finds in r²SCAN, since our DFT code can't add it with our PAW files that hold 4f electrons in the core."], "values": {"sites": {"Tm": {"Vzz_1e21_V_per_m2": null}, "Cd1": {"Vzz_1e21_V_per_m2": 13.1, "asymmetry": 0.0}, "Cd2": {"Vzz_1e21_V_per_m2": 9.29, "asymmetry": 0.0}, "Sb": {"Vzz_1e21_V_per_m2": 0.23, "asymmetry": 0.0, "Vzz_axis": "along c", "isotope": "121Sb", "quadrupole_coupling_size_MHz": 2.96, "highest_NQR_line_MHz": 0.889}, "O1": {"Vzz_1e21_V_per_m2": 5.97, "asymmetry": 0.73, "isotope": "17O", "quadrupole_coupling_size_MHz": 3.69, "highest_NQR_line_MHz": 1.02}, "O2": {"Vzz_1e21_V_per_m2": 7.65, "asymmetry": 0.54, "isotope": "17O", "quadrupole_coupling_size_MHz": 4.74, "highest_NQR_line_MHz": 1.35}}}, "structure": {"cell": {"a": 5.568, "c": 14.394}, "sites": [["Tm", "3a", 0, 0, 0], ["Cd", "3a", 0, 0, 0.2247], ["Cd", "3a", 0, 0, 0.7285], ["Sb", "3a", 0, 0, 0.5043], ["O", "9b", 0.0335, 0.6301, 0.2571], ["O", "9b", 0.0608, 0.3418, 0.0979]], "relaxed_in": "r²SCAN", "starting_structure": "a calculated one from the Alexandria database"}, "ground_state": {"method": "r²SCAN", "program": "our DFT code", "energy_above_hull_meV_per_atom": 0, "magnetic_order_without_4f_moments": "none"}, "notes_on_the_results": {"notes": ["In 10²¹ V/m², Vzz comes out as +1.98 (asymmetry 0.00) at Tm. That isn't given as a value, since the 4f electrons are frozen as a round shell, which leaves out their own gradient.", "By Löwdin's projections, Sb's p orbital along the axis of Vzz holds 0.61 electrons, and the two across it 0.61 each on average. These counts move charge from anions to cations, so they compare only between sites with like neighbours, and to about 0.03 electron. In our tests an imbalance of under 0.2 electron followed the gradient poorly."]}, "run_times": {"this_property": ["Our DFT code, r²SCAN single point with electric field gradients (10 atoms, 7×7×7 k-mesh): 26 s on 4 vCPUs (Intel Xeon).", "Our DFT code, r²SCAN single point (10 atoms, 7×7×7 k-mesh): 28 s on 4 vCPUs (Intel Xeon).", "Together these used 3.6 vCPU-minutes."]}}